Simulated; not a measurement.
{"formula": "SiC", "space_group": "P6_3mc", "property": "point defect", "of": {"defect": "Fe on C's site", "site": ["C", "2a", 0, 0, 0.1874]}, "method": {"name": "DD-RSH-CAM supercell at one k-point, with the atoms relaxed from where r²SCAN left them after a search in PBEsol, and corrected for its size, with r²SCAN's changes of energy in a larger supercell of 184 atoms", "program": "VASP 6.6.1, with our DFT code for the band gap and the permittivities, and pydefect 0.10.1 for the correction", "known_error": "Only four levels of V to Ni in semiconductors were checked, which were 0.5 eV from measured ones on average and up to 1.2; those tests had no larger supercell and no relaxation in the hybrid. This method failed a later check on 3d metals on a host atom's site, though it would have passed without the cases in Ge. It missed 4 of 13 measured levels, and we allowed at most a fifth. With each missed one put at a band edge, it was off by 27% of the gap on average, and a guess of mid-gap by 28%. That leaves out 32 more, which it hadn't settled or hadn't been run for. Of the 8 in hosts other than Ge it missed 1, and was off by 19%, against that guess's 23%."}, "notes": ["Only the nearest neighbours are listed, so longer bonds may be left out. An element's sites are numbered in the order in which the structure lists them.", "The remaining notes are on the crystal's structure and ground state.", "A crystal with this formula and space group has been made, but this one began from another, predicted structure, and needn't have the same arrangement of atoms.", "The gap in r²SCAN is typically 20 to 30% too narrow, by our tests."], "caution": "Some of these results are doubtful; see the notes after them.", "values": {"host_band_gap_eV": 3.36, "stable_charges": null, "transition_levels": [{"charges": "+3/+2", "above_valence_band_eV": 0.98, "below_conduction_band_eV": 2.38}, {"charges": "+2/+1", "above_valence_band_eV": 1.6, "below_conduction_band_eV": 1.76}, {"charges": "+1/-1", "above_valence_band_eV": null, "below_conduction_band_eV": null}, {"charges": "-1/-2", "above_valence_band_eV": 3.21, "below_conduction_band_eV": 0.14}], "capture_of_a_carrier": {"charge_before": 2, "captures": "electron", "zero_phonon_line_eV": 1.76, "relaxation_energy_eV": 0.4, "mean_phonon_energy_meV": 67, "huang_rhys_factor": 6.0, "classical_barrier_to_nonradiative_capture_eV": 1.17, "emission_peak_if_radiative_eV": 1.36, "emission_width_at_300_K_eV": 0.41}}, "structure": {"cell": {"a": 3.078, "c": 10.076}, "sites": [["Si", "2a", 0, 0, 0], ["Si", "2b", "1/3", "2/3", 0.2501], ["C", "2a", 0, 0, 0.1874], ["C", "2b", "1/3", "2/3", 0.4381]], "relaxed_in": "r²SCAN", "starting_structure": "a calculated one from the Alexandria database"}, "ground_state": {"method": "r²SCAN", "program": "our DFT code", "energy_above_hull_meV_per_atom": 0, "magnetic_order": "none"}, "notes_on_the_results": {"notes": ["Charges from +4 to −4 were calculated, in a supercell of 96 atoms whose images lie 10.1 Å apart. There, at one mean-value k-point, away from Γ, VASP relaxed 117 defect structures with PBEsol, and then, with r²SCAN, the best at each charge that the defect held. A relaxation stops, often at its first step in the second functional, once it is predicted to gain under 4 meV more in the first or 8 meV in the second, and that gain is counted. One that runs out of steps may have up to 50 meV left. The size correction (after Kumagai and Oba) uses a static permittivity of 9.8 to 10.4 by axis. Each of two sites of C had its own search through the charges. The numbers here are for the site C1, on which the defect costs least in r²SCAN, to within 0.05 eV, at a charge of 0.", "VASP then relaxed the perfect cell and nine of the defect's structures in DD-RSH-CAM, on the same lattice. The perfect cell's atoms hardly moved. The valence-band top is the perfect cell's highest level, moved by r²SCAN's step from its k-point to the true top, and the gap of 3.4 eV is DD-RSH-CAM's by our DFT code. DD-RSH-CAM's share of exact exchange falls from 100% at short range to 15% at long range, which is the inverse of the crystal's electronic permittivity, and is half way between at 0.3 Å.", "At a charge of 0 it was run only without spin, between two states that have spin. So a lower state there may have been missed, and the level that skips it isn't settled.", "With r²SCAN, VASP also relaxed the states that are stable or nearly so in a larger supercell, of 184 atoms whose images lie 13.0 Å apart, and corrected them likewise. That changed their energies by −0.08 eV at +3, −0.04 eV at +2, −0.01 eV at +1, −0.01 eV at 0, 0.00 eV at −1 and +0.01 eV at −2. DD-RSH-CAM wasn't run in that cell, and its energies at those charges are given the same changes.", "As the Fermi level rises through the gap, the defect's charge seems to go from +3 to +2, then +1, then −1, then −2. (+3/+2) lies 0.98 eV above the valence-band top and 2.38 eV below the conduction-band bottom. (+2/+1) lies 1.60 eV above the valence-band top and 1.76 eV below the conduction-band bottom. (+1/−1) isn't settled, and came out 3.12 eV above the valence-band top and 0.24 eV below the conduction-band bottom. It takes more than one electron at once (negative U), and there the charge 0 lies 0.18 eV higher. (−1/−2) lies 3.21 eV above the valence-band top and 0.14 eV below the conduction-band bottom.", "Counting from the valence-band top, the study from r²SCAN's energies, in HSE06's gap of 3.1 eV, has (+3/+2) at 0.28 eV; (+2/+1) at 1.07 eV; (+1/0) at 1.74 eV; (0/−1) at 3.05 eV; (−1/−2) at 3.08 eV. That puts (+3/+2) 2.86 eV, (+2/+1) 2.08 eV, (+1/0) 1.40 eV, (0/−1) 0.09 eV and (−1/−2) 0.06 eV below HSE06's conduction-band bottom.", "At a charge of −2, it has 3 C at 2.08 Å and 6 Si at 2.09 to 2.37 Å, where C had 4 Si at 1.89 Å (of which 1 Si is now 3.55 Å away), and lies 1.7 Å off the site. At a charge of −1, with one unpaired electron and 58% of the atoms' spin on one Fe, it has 3 C at 2.09 Å and 6 Si at 2.11 to 2.38 Å, where C had 4 Si at 1.89 Å (of which 1 Si is now 3.55 Å away), and lies 1.6 Å off the site. At a charge of +1, with one unpaired electron and 76% of the atoms' spin on one Fe, it has 3 Si at 2.12 to 2.16 Å and 3 C at 2.27 to 2.40 Å, where C had 4 Si at 1.89 Å (of which 1 Si is now 2.72 Å away), and lies 1.0 Å off the site. At a charge of +2, with two unpaired electrons and 84% of the atoms' spin on one Fe, it has 3 Si at 2.20 Å and 3 C at 2.32 to 2.35 Å, where C had 4 Si at 1.89 Å (of which 1 Si is now 2.75 Å away), and lies 1.0 Å off the site. At a charge of +3, with three unpaired electrons and 91% of the atoms' spin on one Fe, it has 3 C at 2.10 Å and 3 Si at 2.25 Å, where C had 4 Si at 1.89 Å (of which 1 Si is now 3.38 Å away), and lies 1.4 Å off the site.", "The defect's own relaxation in DD-RSH-CAM gained 0.16 eV at +4, 0.13 eV at +3, 0.07 eV at +2, 0.13 eV at +1, 0.06 eV at 0, 0.04 eV at −1, 0.08 eV at −2 and 0.30 eV at −4.", "At a charge of +2 the defect can capture an electron from the conduction-band bottom, which frees 1.76 eV. The atoms then move, by 1.4 amu^½ Å in mass-weighted distance, and give 0.40 eV to phonons, so the emission peaks at 1.36 eV. Of that relaxation, 0.10 eV is the correction for the cell's size, mostly for the ions' polarisation beyond it. The motion and its forces are only those within the cell. By the forces that set off that motion, the phonons' mean energy is 67 meV, and so the Huang–Rhys factor is 6.0. That makes the band 0.38 eV wide at half its height in the cold, and 0.41 eV at 300 K. The two states' parabolas cross 1.2 eV up, which is the classical barrier to capture without light. Any error in DD-RSH-CAM's gap passes into these energies. Stiff modes rule the phonons' mean energy, so the Huang–Rhys factor is a lower bound. This isn't the light of a transition within Fe's own d or f shells, which wasn't calculated. This hybrid's light wasn't checked against measurement.", "Where Fe has a partly filled d or f shell, its levels are less sure, since its starting structures and spins come from semilocal functionals, and a hybrid too can misplace such a shell. That near the conduction-band bottom, and at so high a charge, (−1/−2) may not lie in the gap at all, given the error of the correction for the cell's size.", "The levels on the other site are only for information, and are from r²SCAN's energies in the first supercell, counted from HSE06's valence-band top. On C2 it costs 0.11 eV more in mid-gap, and has (+3/+2) at 0.03 eV; (+2/+1) at 0.84 eV; (+1/0) at 1.72 eV; (0/−1) at 2.86 eV.", "The functionals r²SCAN and HSE06 agree that this defect can turn positive (a donor level) or negative (an acceptor level), but not on its charges: in r²SCAN it is stable at a charge of +3, +2, +1, 0, −1 and −2; in HSE06 at +3, +2, +1, 0 and −2. A level counts here however deep it is, and needn't dope the crystal. Further charges may be stable in HSE06. The defect has no settled list of charges in DD-RSH-CAM. Of the levels that can be compared, (+3/+2) differs most: r²SCAN, HSE06 and DD-RSH-CAM put it 9%, 10% and 29% of the way up their gaps, and differ by 20% of the gap. Levels that aren't settled in DD-RSH-CAM are left out of this comparison, and the functionals may differ more on those. These results aren't independent: each hybrid starts from r²SCAN's structures and spins and tries no other charge, and r²SCAN takes HSE06's band edges.", "Across a series of dopants on C's site in this crystal, r²SCAN, HSE06 and DD-RSH-CAM mostly agree on the trend of the levels that all three give as values. Among 26 dopants, 612 pairs of those levels have the same charges and lie at least 5% of the gap apart in some functional, and all three put 551 of these pairs in the same order. That leaves out any level that one of them doesn't settle, on which they may agree less. On whether a dopant can turn positive, negative, both or neither anywhere in the gap, they agree for 20 of the 24 whose stable charges all three give."]}, "run_times": {"this_property": ["Our DFT code, r²SCAN DFPT permittivity and Born charges with their ground state (8 atoms, 192 k-points, further k-points of its own for the field's response): 10 s on 4 vCPUs (AMD EPYC).", "Our DFT code, RPA@r²SCAN dielectric matrix at one q-point with its ground state (8 atoms, 9 k-points, 742 empty bands, 150 eV screening cutoff): 9 s on 4 vCPUs (AMD EPYC).", "Our DFT code, DD-RSH-CAM single point (8 atoms, 192 k-points): 10 s on 16 vCPUs (AMD EPYC).", "Our DFT code, DD-RSH-CAM's screened stand-in single point with band energies (8 atoms, 192 k-points, bands at 2 k-points): 21 s on 16 vCPUs (AMD EPYC).", "Our DFT code, r²SCAN single point (8 atoms, 192 k-points): 10 s on 4 vCPUs (Intel Xeon).", "Our DFT code, HSE06 single point with band energies (8 atoms, 192 k-points, bands at 2 k-points): 10 s on 16 vCPUs (Intel Xeon).", "Our DFT code, r²SCAN single point with band energies (8 atoms, 300 k-points, bands at 4 k-points): 7 s on 4 vCPUs (Intel Xeon).", "Our DFT code, r²SCAN DFPT Γ-point phonons, permittivity and Born charges with their ground state (8 atoms, 192 k-points, further k-points of its own for the field's response): 13 s on 16 vCPUs (Intel Xeon).", "pydefect, finite-size charge corrections, 136 runs: 2 to 3 s each on 4 vCPUs, summing to 5.0 min.", "Its runs, timed or not, include those on the perfect crystal, and the semilocal search for the defect's structures."]}}